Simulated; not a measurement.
{"formula": "Ba2YAlSe5", "space_group": "P-1", "property": "refractive index and optical absorption", "method": {"name": "r²SCAN+rVV10 by independent particles, moved to HSE06's gap, without excitons, local fields, phonons or spin–orbit coupling", "program": "dft", "known_error": "In our tests on 54 crystals with direct gaps over 1.2 eV, it missed the refractive index measured below the gap by 3% on average, while Abbe numbers were about a quarter too high, and absorption near the edge was often only half the measured."}, "notes": ["The onsets share the error of HSE06's gap. In our tests on 150 semiconductors to which it gave 1 to 4 eV, HSE06 missed the measured gap by 0.3 eV on average, and was up to about 1 eV too narrow in ionic ones.", "Coordinates of k are in the reciprocal axes of the conventional cell.", "The remaining notes are on the crystal's structure and ground state.", "The gap in r²SCAN+rVV10 is typically 20 to 30% too narrow, by our tests."], "caution": "Some of these results are doubtful; see the notes after them.", "values": {"refractive_index_at_long_wavelengths": 2.34, "electronic_permittivity": 5.48, "refractive_index_at_589_nm": 2.47, "refractive_index_at_589_nm_by_polarisation": {"nearly perpendicular to the bc plane": 2.44, "at 16° from c": 2.46, "along b": 2.5}, "birefringence_at_long_wavelengths": 0.045, "birefringence_at_589_nm": 0.054, "abbe_number": null, "onset_of_direct_absorption_at_1_per_μm_eV": 3.3, "onset_above_band_gap_eV": 0.77, "onset_of_direct_absorption_at_10_per_μm_eV": 3.89, "direct_absorption_at_589_nm_per_μm": 0, "efficiency_of_an_ideal_solar_cell_0.5_μm_thick_by_direct_absorption_percent": 2.3}, "structure": {"cell": {"a": 7.293, "b": 8.683, "c": 9.424, "alpha": 103.57, "beta": 102.9, "gamma": 107.46}, "sites": [["Ba", "2i", 0.1308, 0.4759, 0.2893], ["Ba", "2i", 0.1627, 0.991, 0.2951], ["Y", "2i", 0.4977, 0.2295, 0.998], ["Al", "2i", 0.3044, 0.3717, 0.6899], ["Se", "2i", 0.008, 0.7582, 0.5057], ["Se", "2i", 0.2037, 0.9108, 0.9453], ["Se", "2i", 0.2117, 0.4076, 0.9252], ["Se", "2i", 0.4815, 0.6499, 0.6876], ["Se", "2i", 0.488, 0.1866, 0.6852]], "relaxed_in": "r²SCAN+rVV10", "starting_structure": "a guess, made by putting other elements into another crystal's structure, and relaxing or resizing it with learned potentials"}, "ground_state": {"method": "r²SCAN+rVV10", "program": "dft", "energy_above_hull_meV_per_atom": 0, "magnetic_order": "none"}, "notes_on_the_results": {"notes": ["Every transition is moved up by 0.50 eV, which makes the least direct gap 2.82 eV, as in HSE06. The band gap in HSE06 is 2.53 eV, and without phonons nothing is absorbed between the two.", "The transition across r²SCAN+rVV10's least direct gap, at a point near k = (−0.49, 0.02, 0.39), is weak: its Kane energy 2|p|²/m is 0.03 eV, as a mean over polarisations. The first transition at that point whose mean Kane energy is 1 eV or more lies 0.75 eV higher.", "Direct absorption that is under 1 per μm, but can still matter in a thick piece, begins at the least direct gap of 2.82 eV.", "Some polarisation reaches 1 per μm at 3.22 eV, and at 3.51 eV all of them do, a spread of 0.29 eV. The first polarisation lies at 17° from b and the last at 17° from c, 80° apart.", "Up to 10 eV, the mean ε₂, smoothed, has a peak of 9.5 at 6.5 eV.", "The mean index rises by 0.1040 from 656 to 486 nm, for an Abbe number of 14.1, which doesn't count, since with phonons the crystal would absorb some of that light across its indirect gap.", "Sunlight (AM1.5G) offers 5.8 mA/cm² above the band gap of 2.53 eV, of which a film 500 nm thick on a mirror, with no reflection at its front, absorbs 1.1 by direct transitions. With only the radiative loss of a perfect absorber with that gap, a film's efficiency would be 2.3%.", "Spin–orbit coupling, which is left out, narrows the band gap by 0.09 eV, and may move the onsets by as much."]}, "run_times": {"this_property": ["HSE06 single point with band energies (18 atoms, 24 k-points, bands at 5 k-points): 42 s on 32 vCPUs (AMD EPYC).", "r²SCAN+rVV10 single point with independent-particle optics, 2 runs (18 atoms, 36 k-points): 43 s (1 k-point for the optics, 64 empty bands) and 7.3 min (123 empty bands) on 16 vCPUs (AMD EPYC).", "Together these used 2.5 vCPU-hours."]}}